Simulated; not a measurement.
{"formula": "GdNiIn", "space_group": "P-62m", "property": "Mössbauer parameters", "of": {"nucleus": "155Gd"}, "method": {"name": "r²SCAN", "program": "dft", "known_error": "In our tests its isomer shifts missed 17 measured ones by 0.02 mm/s on average, of a range of 0.7."}, "notes": ["The parameters are for atoms at rest. Velocities are for the γ ray of 86.5 keV. The coupling is eQVzz, for the ground level's tabulated quadrupole moment Q of +1270 mb (Stone, IAEA, INDC(NDS)-0833, 2021).", "The isomer shift is against a source in SmPd₃, from the density at the nucleus by a straight line that is fitted to the measured shifts of 17 sites. Thirteen of those sites are in closely related silicides, and none is in an oxide. In our tests on three metals, Vzz was 0.4 to 1.6 times the measured one.", "Spin–orbit coupling is left out, which can move the gradients at and beside Gd and In. In our tests it moved some heavy elements' by next to nothing, and Bi's in Bi₂Se₃ by over half.", "The gradients are those of the magnetic state, whose order, uneven filling of the orbitals or slight distortion can give a site a gradient or an asymmetry that the structure's symmetry forbids.", "The remaining notes are on the crystal's structure and ground state.", "r²SCAN can choose the wrong magnetic order in a metal."], "values": {"sites": {"Gd": {"isomer_shift_mm_per_s": 0.33, "quadrupole_coupling_mm_per_s": -0.98, "Vzz_1e21_V_per_m2": -2.23, "asymmetry": 0.61, "Vzz_axis": "along c"}}}, "structure": {"cell": {"a": 7.419, "c": 3.851}, "sites": [["Gd", "3f", 0.412, 0, 0], ["Ni", "1a", 0, 0, 0], ["Ni", "2d", "1/3", "2/3", 0.5], ["In", "3g", 0.7498, 0, 0.5]], "relaxed_in": "r²SCAN", "starting_structure": "a calculated one from the Open Quantum Materials Database"}, "ground_state": {"method": "r²SCAN", "program": "dft", "energy_above_hull_meV_per_atom": 0, "magnetic_order": "ferromagnetic"}, "notes_on_the_results": {"notes": ["No hyperfine field is given, since in our tests at Eu and Gd its contact part was 3 to 8 times the whole measured field."]}, "run_times": {"this_property": ["r²SCAN single point with electric field gradients, 2 runs (9 atoms, spin-polarised): 68 s (1,377 k-points) and 2.1 min (2,541 k-points) on 16 vCPUs (AMD EPYC)."]}}